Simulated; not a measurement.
{"material": "amorphous SiO₂/largely crystalline HfO₂ with an oxide layer of 50% Ge and 50% La", "family": "dipole layers between amorphous silica and largely crystalline hafnia", "design": {"dopant": "Ge", "codopant": "La", "share": 50}, "added_cations_1e14_per_cm2": {"Ge": 3.63, "La": 3.63}, "method": "Learned potentials made this structure. NEP89 quenched the two films, and PET-MAD relaxed them, and then, with every mass set to 25 u, melted the middle of the stack at 5000 K, held it at 3200 K for 4.5 ps, cooled it to 1400 K in 9 ps and then to 100 K, and relaxed it. r²SCAN at 500 eV (PAW, Γ point, dipole correction) then relaxed it for up to 12 steps, towards 0.12 eV/Å. Atoms tagged 0 stayed where the potentials put them, and those tagged 2 moved as one body. The undoped stacks' and crystalline oxides' values were calculated beforehand in the DFT code, with the same PAW files. A threshold shift is the vacuum step of a blank, which is the same stack with a layer of HfO₂, less this stack's.", "check_against_measurements": "This method missed its check: for six elements, differences between mean shifts were 0.32 V off, where 0.25 was allowed and predicting no change gives 0.44. That supports a large change's direction, and not its size. The other quantities are unchecked. No measured shift was compared for Ge.", "limits": "There is no silicon channel, gate metal or fixed charge, and the layer was put at the interface by hand. The potentials have no explicit long-range electrostatics. PET-MAD's energies favour large dipoles more than r²SCAN's do, so it probably exaggerates differences between layers. The slab's free faces can set its gap. The melt's height is fixed by an assumed volume for each oxide, which the added thickness mostly repeats.", "note": "This is one small glass. Its step scatters from glass to glass by 0.6 to 1.2 V, depending on the layer, so only the mean of many is a prediction. A state's shares are as the DFT code divides it among the atoms, and another division would give other shares.", "zero_of_the_shifts": "The blank only adds HfO₂ to HfO₂, which should shift nothing, yet its vacuum step lies 0.26 ± 0.05 V from that of the stack with no layer, for an unknown cause. So the zero of these shifts is unsure by about that much, and those from the blank were mostly more negative than the measured ones.", "threshold_shift_of_all_cells_V": {"mean": -0.325, "standard_error": 0.071, "cells": 128, "mean_from_the_stack_with_no_layer": -0.06}, "r2SCAN": {"vacuum_step_hafnia_less_silica_eV": -1.051, "slab_gap_eV": 4.539, "highest_filled_state_shares": {"O": 0.95, "Si": 0.0, "Hf": 0.04, "Ge": 0.0, "La": 0.0}, "lowest_empty_state_shares": {"O": 0.4, "Si": 0.0, "Hf": 0.59, "Ge": 0.0, "La": 0.0}, "threshold_shift_V": 0.135, "largest_force_left_eV_per_angstrom": 0.097, "dopants": {"Ge": {"effective_coordination_number": 4.08, "oxygen_bond_angstrom": 1.769, "share_of_its_oxygens_on_Si": 0.27, "share_of_its_oxygens_on_Hf": 0.47}, "La": {"effective_coordination_number": 5.46, "oxygen_bond_angstrom": 2.414, "share_of_its_oxygens_on_Si": 0.33, "share_of_its_oxygens_on_Hf": 0.52}}, "Si_O_Si_bridges": 43, "oxygens_on_one_Si": 10, "O_O_bonds": 0}, "structure_from_the_learned_potentials": {"cell_angstrom": [10.5, 10.5, 30.0], "elements": "O O O O O O O O O O Si O O Si O Si O Si Si Si O O Si O Si Si O O O O O O O O O Si Si Si Si O O O O Si Si Si Si O O O O O O Si O Si Si Si O Si Si O O O Si O O O O O O O O O Hf O O Hf O O O O Hf Hf O Hf Hf O O O O O O O Hf Hf Hf O O O Hf O O O O Hf O O O O O Hf Hf O O O O Hf O O O Hf Hf O O Hf Hf O O O Hf O Hf O O Hf Hf O Hf O Hf O O O Ge Ge O O O O Ge O O O O La O O Ge La O O O O La La", "tags": "1111110101100110011011001100011111101000000011001010110101000101010000002122121222221111211211111221122111122212122222112121221122222111112122111111111111111111111111", "positions_angstrom": [[9.912, 5.118, 11.212], [7.442, 3.475, 18.313], [9.543, 10.057, 11.09], [1.32, 0.525, 10.262], [8.465, 3.458, 15.222], [1.848, 5.002, 12.069], [4.453, 9.65, 7.027], [9.964, 10.233, 13.681], [8.537, 1.467, 6.578], [9.605, 5.578, 15.769], [3.372, 5.527, 12.233], [7.376, 3.233, 5.265], [0.946, 4.693, 7.267], [3.965, 2.586, 12.696], [5.899, 0.085, 10.836], [6.876, 3.673, 9.189], [5.668, 2.308, 6.79], [6.181, 0.634, 12.335], [1.648, 2.088, 10.575], [7.638, 4.477, 6.306], [7.537, 4.633, 10.299], [6.974, 2.123, 9.662], [7.037, 1.801, 6.05], [3.736, 7.984, 9.086], [9.986, 4.155, 15.142], [10.43, 10.3, 9.788], [4.227, 7.091, 6.679], [0.634, 2.072, 6.859], [2.06, 8.692, 7.16], [6.674, 8.117, 20.1], [6.942, 6.288, 12.769], [3.958, 6.094, 10.825], [7.789, 0.834, 12.622], [0.547, 2.749, 11.58], [2.17, 9.64, 15.153], [10.15, 5.696, 7.291], [9.527, 7.149, 16.087], [1.544, 3.213, 7.596], [5.978, 0.838, 9.438], [6.539, 0.26, 5.674], [0.088, 8.867, 8.993], [5.784, 6.479, 8.656], [7.687, 3.846, 7.804], [4.573, 2.698, 7.916], [7.197, 7.516, 11.782], [4.848, 7.092, 9.891], [0.469, 8.68, 7.411], [9.09, 5.178, 6.166], [5.847, 7.856, 10.914], [5.279, 3.87, 8.831], [7.859, 8.766, 12.592], [10.352, 9.984, 6.635], [3.056, 2.165, 11.399], [8.821, 10.068, 12.524], [9.738, 0.863, 8.765], [0.415, 4.275, 12.115], [5.798, 6.813, 7.048], [8.82, 5.682, 10.21], [4.536, 1.378, 8.872], [9.944, 0.983, 7.165], [3.575, 8.362, 7.497], [8.313, 7.128, 10.648], [6.461, 5.6, 6.22], [5.566, 2.169, 12.407], [6.073, 9.755, 6.89], [5.43, 10.252, 13.386], [9.519, 5.755, 8.784], [6.605, 8.215, 6.738], [3.15, 3.108, 7.256], [6.627, 10.364, 8.306], [1.504, 2.949, 9.184], [10.481, 7.232, 6.894], [4.643, 1.266, 22.917], [2.676, 8.228, 17.548], [1.141, 7.987, 24.307], [1.138, 9.241, 22.724], [6.366, 2.729, 20.571], [6.39, 5.402, 23.206], [5.489, 4.921, 15.1], [1.143, 6.516, 22.919], [6.389, 4.028, 24.677], [8.137, 9.243, 22.724], [9.89, 5.404, 23.207], [4.643, 2.735, 24.308], [1.471, 7.394, 19.853], [1.213, 3.799, 20.543], [10.032, 1.2, 18.87], [10.028, 5.085, 21.034], [8.14, 6.518, 22.917], [9.213, 1.842, 17.237], [6.349, 1.973, 16.281], [1.144, 3.99, 22.727], [4.506, 5.073, 18.974], [6.409, 10.417, 21.112], [2.875, 6.469, 18.67], [0.982, 9.105, 20.679], [2.893, 1.08, 19.457], [2.892, 1.588, 24.734], [2.89, 4.029, 24.685], [0.701, 3.428, 15.836], [7.988, 3.925, 20.386], [9.886, 1.589, 24.734], [2.892, 6.839, 24.735], [4.286, 7.41, 19.825], [6.253, 5.209, 21.04], [10.107, 6.404, 19.386], [9.969, 7.311, 17.621], [6.39, 9.279, 24.682], [8.141, 1.271, 22.908], [4.641, 6.518, 22.915], [2.845, 10.099, 21.064], [9.888, 0.153, 23.208], [4.536, 3.738, 20.547], [6.389, 6.837, 24.734], [9.89, 6.839, 24.733], [4.647, 9.242, 22.722], [4.638, 3.99, 22.726], [2.89, 0.153, 23.207], [0.191, 10.04, 16.635], [1.341, 2.386, 18.875], [1.14, 1.266, 22.924], [4.832, 9.121, 20.642], [4.642, 7.987, 24.306], [9.989, 0.006, 21.071], [2.891, 9.28, 24.676], [8.141, 2.737, 24.303], [6.12, 6.345, 19.295], [9.619, 2.69, 20.155], [8.141, 3.995, 22.721], [6.395, 1.586, 24.731], [8.14, 7.988, 24.308], [9.889, 4.031, 24.678], [6.393, 0.15, 23.206], [2.825, 5.041, 21.029], [4.277, 4.198, 12.552], [4.301, 6.39, 15.338], [8.168, 9.382, 20.631], [5.214, 8.174, 15.219], [1.141, 2.739, 24.311], [9.657, 8.0, 20.541], [2.892, 5.401, 23.211], [9.886, 9.28, 24.679], [2.848, 2.47, 20.964], [6.303, 9.827, 17.004], [7.825, 2.778, 16.733], [0.414, 9.498, 14.941], [5.89, 6.85, 17.353], [3.552, 2.144, 14.169], [4.481, 10.315, 19.158], [8.14, 5.744, 19.315], [6.502, 8.227, 16.438], [8.373, 0.029, 19.058], [3.047, 5.654, 16.73], [3.465, 6.454, 13.536], [4.206, 2.491, 18.819], [2.634, 3.302, 16.868], [0.022, 7.802, 14.968], [8.063, 7.785, 15.804], [1.906, 9.723, 17.109], [6.287, 1.174, 18.654], [2.86, 0.73, 17.23], [1.184, 10.253, 18.981], [10.176, 4.254, 13.541], [1.221, 5.071, 18.87], [6.77, 4.229, 13.482], [4.602, 0.164, 15.357]]}, "structure_after_r2SCAN": {"cell_angstrom": [10.5, 10.5, 30.0], "elements": "O O O O O O O O O O Si O O Si O Si O Si Si Si O O Si O Si Si O O O O O O O O O Si Si Si Si O O O O Si Si Si Si O O O O O O Si O Si Si Si O Si Si O O O Si O O O O O O O O O Hf O O Hf O O O O Hf Hf O Hf Hf O O O O O O O Hf Hf Hf O O O Hf O O O O Hf O O O O O Hf Hf O O O O Hf O O O Hf Hf O O Hf Hf O O O Hf O Hf O O Hf Hf O Hf O Hf O O O Ge Ge O O O O Ge O O O O La O O Ge La O O O O La La", "tags": "1111110101100110011011001100011111101000000011001010110101000101010000002122121222221111211211111221122111122212122222112121221122222111112122111111111111111111111111", "positions_angstrom": [[9.844, 5.184, 11.261], [7.168, 3.279, 18.184], [9.427, 10.06, 11.042], [1.269, 0.492, 10.279], [8.256, 3.248, 15.1], [1.77, 4.918, 12.008], [4.453, 9.65, 7.027], [9.859, 10.193, 13.623], [8.537, 1.467, 6.578], [9.184, 5.462, 15.562], [3.282, 5.475, 12.179], [7.376, 3.233, 5.265], [0.946, 4.693, 7.267], [3.848, 2.549, 12.692], [5.854, 0.065, 10.816], [6.876, 3.673, 9.189], [5.668, 2.308, 6.79], [6.081, 0.587, 12.331], [1.568, 2.065, 10.56], [7.638, 4.477, 6.306], [7.524, 4.642, 10.289], [6.971, 2.125, 9.674], [7.037, 1.801, 6.05], [3.736, 7.984, 9.086], [9.737, 4.029, 15.086], [10.383, 10.284, 9.791], [4.227, 7.091, 6.679], [0.634, 2.072, 6.859], [2.06, 8.692, 7.16], [6.388, 7.894, 19.921], [6.932, 6.25, 12.711], [3.895, 6.042, 10.779], [7.682, 0.819, 12.61], [0.412, 2.726, 11.495], [1.961, 9.44, 15.089], [10.15, 5.696, 7.291], [9.272, 7.016, 15.973], [1.544, 3.213, 7.596], [5.978, 0.838, 9.438], [6.539, 0.26, 5.674], [0.088, 8.867, 8.993], [5.784, 6.479, 8.656], [7.687, 3.846, 7.804], [4.573, 2.698, 7.916], [7.143, 7.5, 11.748], [4.811, 7.058, 9.885], [0.469, 8.68, 7.411], [9.09, 5.178, 6.166], [5.771, 7.83, 10.925], [5.279, 3.87, 8.831], [7.772, 8.752, 12.568], [10.352, 9.984, 6.635], [2.957, 2.125, 11.398], [8.713, 10.058, 12.479], [9.738, 0.863, 8.765], [0.318, 4.233, 12.085], [5.798, 6.813, 7.048], [8.79, 5.713, 10.201], [4.536, 1.378, 8.872], [9.944, 0.983, 7.165], [3.575, 8.362, 7.497], [8.247, 7.16, 10.586], [6.461, 5.6, 6.22], [5.44, 2.106, 12.43], [6.073, 9.755, 6.89], [5.325, 10.163, 13.338], [9.519, 5.755, 8.784], [6.605, 8.215, 6.738], [3.15, 3.108, 7.256], [6.627, 10.364, 8.306], [1.504, 2.949, 9.184], [10.481, 7.232, 6.894], [4.348, 0.97, 22.797], [2.439, 8.014, 17.465], [0.846, 7.691, 24.186], [0.844, 8.945, 22.603], [6.098, 2.506, 20.46], [6.095, 5.106, 23.086], [5.352, 4.854, 15.019], [0.848, 6.219, 22.798], [6.094, 3.732, 24.556], [7.842, 8.947, 22.603], [9.596, 5.108, 23.086], [4.348, 2.439, 24.188], [1.188, 7.144, 19.76], [0.932, 3.54, 20.418], [9.757, 0.945, 18.698], [9.735, 4.808, 20.902], [7.846, 6.222, 22.796], [8.888, 1.585, 17.098], [6.052, 1.822, 16.151], [0.849, 3.693, 22.606], [4.229, 4.836, 18.839], [6.128, 10.158, 20.989], [2.595, 6.248, 18.571], [0.693, 8.858, 20.562], [2.623, 0.846, 19.363], [2.598, 1.292, 24.614], [2.596, 3.732, 24.564], [0.409, 3.376, 15.911], [7.723, 3.695, 20.252], [9.591, 1.293, 24.613], [2.598, 6.543, 24.614], [4.015, 7.155, 19.725], [5.961, 4.975, 20.909], [9.84, 6.153, 19.262], [9.789, 7.062, 17.494], [6.095, 8.983, 24.562], [7.846, 0.975, 22.788], [4.346, 6.221, 22.795], [2.56, 9.844, 20.95], [9.594, -0.143, 23.087], [4.263, 3.508, 20.429], [6.095, 6.54, 24.613], [9.596, 6.543, 24.612], [4.352, 8.946, 22.601], [4.343, 3.694, 22.605], [2.596, -0.143, 23.086], [-0.036, 9.863, 16.561], [1.061, 2.135, 18.783], [0.845, 0.97, 22.803], [4.55, 8.877, 20.516], [4.348, 7.691, 24.186], [9.702, -0.264, 20.963], [2.596, 8.984, 24.555], [7.846, 2.441, 24.182], [5.844, 6.106, 19.161], [9.308, 2.424, 19.989], [7.846, 3.699, 22.6], [6.1, 1.29, 24.611], [7.845, 7.691, 24.187], [9.594, 3.734, 24.558], [6.098, -0.146, 23.086], [2.54, 4.787, 20.912], [4.187, 4.148, 12.509], [4.12, 6.27, 15.316], [7.884, 9.127, 20.505], [4.995, 8.073, 15.124], [0.846, 2.442, 24.19], [9.367, 7.749, 20.391], [2.597, 5.104, 23.091], [9.591, 8.984, 24.558], [2.573, 2.22, 20.87], [6.029, 9.703, 16.929], [7.546, 2.584, 16.598], [0.211, 9.344, 14.866], [5.612, 6.702, 17.225], [3.373, 2.113, 14.15], [4.212, 10.088, 19.053], [7.868, 5.526, 19.196], [6.254, 8.113, 16.363], [8.114, -0.22, 18.942], [2.828, 5.454, 16.622], [3.341, 6.393, 13.482], [3.939, 2.267, 18.731], [2.427, 3.127, 16.786], [-0.236, 7.664, 14.849], [7.848, 7.76, 15.786], [1.683, 9.516, 17.03], [6.033, 0.968, 18.57], [2.618, 0.533, 17.141], [0.93, 10.004, 18.871], [10.104, 4.114, 13.516], [0.971, 4.823, 18.759], [6.655, 4.2, 13.4], [4.372, 0.036, 15.26]]}, "run_times": ["melt and quench of 2 cells with the learned potential PET-MAD, 64 runs (166 atoms): 2,904 to 7,029 s each on 4 vCPUs (AMD EPYC, Intel Xeon).", "r²SCAN relaxation, 128 runs (166 atoms): 100 to 1,535 s each on 16 vCPUs (AMD EPYC, Intel Xeon).", "HSE06 single point, 4 runs (166 atoms): 404 to 807 s each on 16 vCPUs (AMD EPYC, Intel Xeon)."]}